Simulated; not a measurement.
{"formula": "Cd7P10", "space_group": "Fdd2", "property": "Bader charges", "method": {"name": "r²SCAN, with Bader's analysis of the density", "program": "our DFT code", "known_error": "In our tests on over 100 crystals, our DFT code's and VASP's mean charges of an element differed by 0.01 e in the median, and by about 0.3 e at most, in perchlorates, where our DFT code's match a calculation with all the electrons."}, "notes": ["Sites are numbered by element in the order of the structure's list, and are given only where an element's atoms differ by 0.05 e or more.", "A Bader charge is not an oxidation state: in a salt it's usually smaller, and in an alloy it also counts how the atoms share the space.", "Our own script averages the atoms' charges, and gives any maximum of the density on a bond between two like atoms of a non-metal or metalloid to those atoms.", "The remaining notes are on the crystal's structure and ground state.", "The gap in r²SCAN is typically 20 to 30% too narrow, by our tests."], "structure": {"cell": {"a": 23.102, "b": 27.709, "c": 4.645}, "sites": [["Cd", "8a", 0, 0, 0], ["Cd", "16b", 0.0029, 0.201, 0.4763], ["Cd", "16b", 0.117, 0.2879, 0.6587], ["Cd", "16b", 0.1192, 0.4184, 0.2796], ["P", "16b", 0.0338, 0.1339, 0.8369], ["P", "16b", 0.0367, 0.0642, 0.6321], ["P", "16b", 0.0417, 0.4365, 0.8641], ["P", "16b", 0.0445, 0.3701, 0.6096], ["P", "16b", 0.0822, 0.2484, 0.1998]], "relaxed_in": "r²SCAN", "starting_structure": "a measured one from the Crystallography Open Database"}, "values": {"mean_charges_e": {"Cd": 0.65, "P": -0.45}, "charges_of_unlike_sites_e": {"Cd1": 0.65, "Cd2": 0.61, "Cd3": 0.66, "Cd4": 0.66, "P1": -0.32, "P2": -0.33, "P3": -0.32, "P4": -0.38, "P5": -0.91}, "mean_basin_volumes_Å3": {"Cd": 20.8, "P": 22.6}}, "ground_state": {"method": "r²SCAN", "program": "our DFT code", "energy_above_hull_meV_per_atom": 21, "magnetic_order": "none"}, "run_times": {"this_property": ["Our DFT code, r²SCAN single point with Bader charges (34 atoms, 81 k-points): 70 s on 16 vCPUs (AMD EPYC)."]}}